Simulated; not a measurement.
{"formula": "Rb2ScPuS4", "space_group": "P2/m", "property": "orbital make-up of the electronic states", "method": {"name": "r²SCAN+rVV10, with Löwdin's projections of the states", "program": "our DFT code", "known_error": "In our tests on 61 crystals, our DFT code and VASP agreed within 0.05 eV on a centre and 1 point on a share nine times in ten, but another choice of orbitals often changes a share by 10 to 60% of itself, and typically moves a centre by 0.1 eV, or by 0.3 for an early metal's d and 0.7 for a metal's p."}, "notes": ["Our DFT code projects the states on free atoms' orbitals, made orthogonal by Löwdin's method, and our own script averages over energy, so counts and shares are approximate.", "A shell's centre is the mean energy of the middle 80% of its filled states, over all its element's atoms, and its marks are the means around their 10% and 90% points. Its count includes its share of the bonds, so a formally empty shell has one too.", "Energies are from the valence-band top, and states are counted down to −12 eV, or −17 for Rb 4p, Sc 3d, Pu 6d and S 3p. A shell may have gaps between its marks, so its centre is a mean and needn't be a level. Weight in a distant band can pull a mark far out, and the centre too.", "In reality the 5f states of Pu are much changed by spin–orbit coupling and by correlation, which are left out, so their figures are only a rough guide.", "The shares of the highest filled and the lowest empty state are means over any states that are degenerate with them. Those within 0.3 eV can differ, since a flatter band nearby can outweigh that state.", "The rest of the states lies in shells that aren't named, such as most elements' outer s, or in no orbital, as between the atoms. Most metals' empty p shells aren't projected on, so their neighbours' counts and shares take in part of that weight.", "The d shells of Sc and Pu are wide enough to take in part of the neighbours' states, so their weight in the filled states can be too high.", "These states are calculated without spin–orbit coupling, which would split Rb 4p.", "The remaining notes are on the crystal's structure and ground state.", "A partly filled 5f shell has several states in r²SCAN, and a calculation can end in one that is up to 0.1 eV per atom above the lowest, with another gap and another ranking of the magnetic orders.", "r²SCAN puts the filled 5f levels of plutonium too high and the empty ones too low, so the real gap may be much wider than r²SCAN's.", "With spin–orbit coupling a gap in r²SCAN+rVV10 is usually too narrow, so it needn't be nearer the real one than the gap without.", "r²SCAN+rVV10 can choose the wrong magnetic order, or give one to a crystal that really has none."], "caution": "The crystal's structure or ground state is in some doubt; see the notes after the results.", "values": {"filled_shells": {"Rb 4p": {"electrons_per_atom": 6.0, "centre_eV": -11.76, "lower_mark_eV": -12.5, "upper_mark_eV": -11.3}, "Sc 3d": {"electrons_per_atom": 1.5, "centre_eV": null, "lower_mark_eV": null, "upper_mark_eV": -2.2}, "Pu 6d": {"electrons_per_atom": 2.1, "centre_eV": null, "lower_mark_eV": null, "upper_mark_eV": -2.6}, "Pu 5f": {"electrons_per_atom": 5.3, "centre_eV": -0.65, "lower_mark_eV": -2.2, "upper_mark_eV": -0.1}, "S 3p": {"electrons_per_atom": 4.9, "centre_eV": -2.96, "lower_mark_eV": -4.1, "upper_mark_eV": -2.0}}, "shares_within_0.3_eV_of_the_valence_band_top_percent": {"Pu 5f": 94, "S 3p": 4, "Sc 3d": 1, "Pu 6d": 1, "the rest": 1}, "shares_within_0.3_eV_of_the_conduction_band_bottom_percent": {"Pu 5f": 78, "Sc 3d": 8, "S 3p": 6, "Pu 6d": 3, "the rest": 5}, "shares_of_the_highest_filled_state_percent": {"Pu 5f": 89, "S 3p": 10, "the rest": 1}, "shares_of_the_lowest_empty_state_percent": {"Pu 5f": 85, "Sc 3d": 6, "Pu 6d": 4, "S 3p": 2, "the rest": 2}}, "structure": {"cell": {"a": 6.959, "b": 3.984, "c": 7.9, "beta": 106.76}, "sites": [["Rb", "1a", 0, 0, 0], ["Rb", "1e", 0.5, 0.5, 0], ["Sc", "1f", 0, 0.5, 0.5], ["Pu", "1g", 0.5, 0, 0.5], ["S", "2m", 0.2141, 0, 0.6864], ["S", "2n", 0.2511, 0.5, 0.3077]], "relaxed_in": "r²SCAN+rVV10", "starting_structure": "a calculated one from the Alexandria database"}, "ground_state": {"method": "r²SCAN+rVV10", "program": "our DFT code", "energy_above_hull_meV_per_atom": 19, "magnetic_order": "antiferromagnetic"}, "notes_on_the_results": {"notes": ["Part of Sc 3d lies far down, among the s bands, which pull its lower mark down to −9.1 eV, and can pull its centre too, which comes out at −3.35 eV, so neither is given as a value.", "Part of Pu 6d lies far down, among the s bands, which pull its lower mark down to −13.0 eV, and can pull its centre too, which comes out at −5.39 eV, so neither is given as a value.", "The highest energy at which Rb 4p holds most of the states is −11.04 eV, and the next band begins 6.25 eV above that.", "The remaining notes are on the crystal's structure and ground state.", "The ground state's moments on plutonium are the spins alone, without the orbital moments that spin–orbit coupling brings. The real moments on plutonium, and their order, may be quite different, or they may vanish.", "The ground state's band edges weren't searched for again with spin–orbit coupling, so its gap with that may be too wide."]}, "run_times": {"this_property": ["Our DFT code, r²SCAN+rVV10 single point with density of states (32 atoms, 75 k-points, 256-point k-mesh for the density of states, spin-polarised): 5.4 min on 16 vCPUs (Intel Xeon)."]}}